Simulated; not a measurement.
{"film": "amorphous In–Ga–Zn oxide (In:Ga:Zn = 5:1:3)", "defect": "none", "method": "Plane-wave PAW DFT in VASP 6.6.1, with the potentials In_d, Ga_d_GW, Zn, O and H, at 450 eV, in a periodic amorphous cell of about 72 metal atoms, made self-consistent at the one k-point (¼, ¼, ¼). Each run begins with a rough one in PBEsol, which in a charged cell gives a BRMIX warning, as it starts from neutral atoms. Every run is a single point at a structure that r²SCAN relaxed in our DFT code, in a cell that a learned potential had quenched. r²SCAN and LAK are meta-GGAs, and HSE06 is a screened hybrid. A shift is a core electron's binding energy, as XPS sees it, less its element's mean in the perfect cell. An initial-state shift has no hole, and is that of the depth of r²SCAN's 1s level, for the metals too. A shift with the hole comes from the cost in total energy of taking an electron from one atom's O 1s, In 3d, Ga 2p or Zn 2p shell and out of the cell, while the valence electrons relax, without spin, and the atoms and the other core electrons are held. That cost less the 1s level's depth is set against its mean over eight O, or two atoms of that metal, drawn at random from the perfect cell, and the difference is added to the initial-state shift. So a cell's drawn atoms of one element have the same mean shift in every method, and the methods' agreement on the metals is partly by construction. The crystals were relaxed in r²SCAN in VASP, and then run likewise. In, Ga and Zn count as bonded to O within 2.65, 2.35 and 2.5 Å, and to H within 2.45, 2.2 and 2.25, and H to O within 1.3.", "film's_making": "The film is modelled by 6 cubic, periodic and stoichiometric cells of 168 atoms, with no surface and no hydrogen of their own. A learned potential cooled each from a melt, at 10 K/ps from 1,900 to 700 K, at no pressure. 2 more of this film's cells were dropped for beginning to crystallise. r²SCAN relaxed the cells to zero pressure, though a cube keeps a shear stress of about 1 GPa, and aged them: it put a vacancy (neutral, and +2) or a proton at each O, or a hydride beside each metal atom, relaxed, undid that and relaxed again, and kept any form that was over 0.04 eV lower with no O–O or metal–metal bond. A wider search can still find lower ones. A sputtered or ALD film isn't made so, and its structure may differ.", "known_errors": "An initial-state shift can have the wrong sign beside a defect: in our first 450 or so defects, r²SCAN's hole added 0.4 to 1.0 eV at a hydroxyl, and took 0.3 to 1.0 eV from a metal with trapped electrons, 0.2 ± 0.1 from a hydride's metal and 0.1 ± 0.2 from an O beside a vacancy. Beside a charged defect that was alone, with no free carriers, the shifts would be roughly 0.2 eV higher for each positive charge and lower for each negative one, which can be 100% of them, and that isn't added. The few drawn atoms leave the zero of the shifts with a hole unsure by about 0.04 eV, or 8% of a shift of 0.5 eV. In five defects' cells, a cutoff of 600 eV or four k-points moved r²SCAN's shifts by at most 0.01 eV, or 2% of their mean size. Between gases, such shifts were within about 5% of those of PySCF with all electrons, though each metal had only two or three gases. No larger cell was tried, and no second code has repeated a film.", "lab_check": "Against hydroxyls' measured O 1s shifts in eight crystalline hydroxides and oxyhydroxides, r²SCAN's were 14% (0.16 eV) off on average, mostly too small, which passes our bar of 25%. LAK's and HSE06's were 12% off. In amorphous InGaZnO₄, ZnGa₂O₄ and ZnAl₂O₄, seven separations of O 1s from a metal's line, less the same in that metal's own oxide, were 92% (0.23 eV) off in r²SCAN, which misses that bar, though the sources themselves scatter by 0.1 to 0.3 eV. The shifts of metal–metal bonds in GaSe and InSe had the right sign and were 33% too small, but are too few for a test. No shift at a vacancy or a hydride was checked.", "series": "XPS shifts: perfect cells of amorphous In–Ga–Zn oxide (In:Ga:Zn = 5:1:3)", "cell": {"name": "cell 2", "atoms": "In40 Ga8 Zn24 O96", "side_Å": 12.97, "film's_density_g/cm³": 6.31}, "atoms": [{"line": "In 3d of atom 14", "neighbours": "O at 2.02, 2.07, 2.08, 2.15 and 2.25 Å; nearest metal In at 3.12 Å", "initial-state_shift_in_r²SCAN_eV": -0.24, "shift_with_the_hole_eV": {"r²SCAN": -0.21, "LAK": -0.22, "HSE06": -0.22}}, {"line": "In 3d of atom 15", "neighbours": "O at 2.10, 2.11, 2.12, 2.12 and 2.17 Å; nearest metal In at 3.03 Å", "initial-state_shift_in_r²SCAN_eV": -0.03, "shift_with_the_hole_eV": {"r²SCAN": -0.05, "LAK": -0.04, "HSE06": -0.05}}, {"line": "Ga 2p of atom 40", "neighbours": "O at 1.83, 1.83, 1.84 and 1.86 Å; nearest metal Zn at 3.20 Å", "initial-state_shift_in_r²SCAN_eV": -0.54, "shift_with_the_hole_eV": {"r²SCAN": -0.52, "LAK": -0.53, "HSE06": -0.53}}, {"line": "Ga 2p of atom 41", "neighbours": "O at 1.77, 1.86, 1.87 and 1.88 Å; nearest metal Zn at 3.03 Å", "initial-state_shift_in_r²SCAN_eV": 0.01, "shift_with_the_hole_eV": {"r²SCAN": -0.02, "LAK": 0.0, "HSE06": -0.01}}, {"line": "Zn 2p of atom 64", "neighbours": "O at 1.94, 1.94, 1.96 and 2.04 Å; nearest metal Zn at 2.97 Å", "initial-state_shift_in_r²SCAN_eV": -0.13, "shift_with_the_hole_eV": {"r²SCAN": -0.18, "LAK": -0.2, "HSE06": -0.18}}, {"line": "Zn 2p of atom 65", "neighbours": "O at 2.04, 2.05, 2.05, 2.07 and 2.23 Å; nearest metal In at 3.20 Å", "initial-state_shift_in_r²SCAN_eV": -0.31, "shift_with_the_hole_eV": {"r²SCAN": -0.27, "LAK": -0.24, "HSE06": -0.27}}, {"line": "O 1s of atom 74", "neighbours_(and_how_many_O_each_metal_has)": "Zn at 1.99 Å (4 O), In at 2.13 Å (6 O), In at 2.21 Å (5 O), In at 2.31 Å (6 O)", "initial-state_shift_in_r²SCAN_eV": -0.12, "shift_with_the_hole_eV": {"r²SCAN": -0.27, "LAK": -0.28, "HSE06": -0.28}}, {"line": "O 1s of atom 76", "neighbours_(and_how_many_O_each_metal_has)": "Zn at 1.91 Å (4 O), Zn at 1.99 Å (5 O), In at 2.13 Å (5 O), Zn at 2.35 Å (5 O)", "initial-state_shift_in_r²SCAN_eV": -0.1, "shift_with_the_hole_eV": {"r²SCAN": -0.2, "LAK": -0.21, "HSE06": -0.22}}, {"line": "O 1s of atom 92", "neighbours_(and_how_many_O_each_metal_has)": "Ga at 1.84 Å (4 O), In at 2.09 Å (5 O), In at 2.14 Å (6 O)", "initial-state_shift_in_r²SCAN_eV": 0.13, "shift_with_the_hole_eV": {"r²SCAN": 0.29, "LAK": 0.34, "HSE06": 0.31}}, {"line": "O 1s of atom 101", "neighbours_(and_how_many_O_each_metal_has)": "Zn at 1.96 Å (4 O), Zn at 2.02 Å (5 O), In at 2.13 Å (6 O), In at 2.16 Å (6 O)", "initial-state_shift_in_r²SCAN_eV": -0.16, "shift_with_the_hole_eV": {"r²SCAN": -0.11, "LAK": -0.13, "HSE06": -0.13}}, {"line": "O 1s of atom 104", "neighbours_(and_how_many_O_each_metal_has)": "Zn at 1.88 Å (4 O), Ga at 1.90 Å (4 O), Zn at 1.96 Å (4 O), Zn at 2.04 Å (4 O)", "initial-state_shift_in_r²SCAN_eV": 0.57, "shift_with_the_hole_eV": {"r²SCAN": 0.82, "LAK": 0.8, "HSE06": 0.81}}, {"line": "O 1s of atom 129", "neighbours_(and_how_many_O_each_metal_has)": "In at 2.13 Å (6 O), In at 2.25 Å (5 O), In at 2.28 Å (6 O), In at 2.30 Å (6 O)", "initial-state_shift_in_r²SCAN_eV": -0.39, "shift_with_the_hole_eV": {"r²SCAN": -0.6, "LAK": -0.59, "HSE06": -0.59}}, {"line": "O 1s of atom 143", "neighbours_(and_how_many_O_each_metal_has)": "In at 2.03 Å (6 O), In at 2.08 Å (6 O), Zn at 2.11 Å (5 O), In at 2.27 Å (6 O)", "initial-state_shift_in_r²SCAN_eV": 0.11, "shift_with_the_hole_eV": {"r²SCAN": 0.07, "LAK": 0.05, "HSE06": 0.09}}, {"line": "O 1s of atom 158", "neighbours_(and_how_many_O_each_metal_has)": "Ga at 1.85 Å (4 O), Zn at 1.97 Å (4 O), In at 2.24 Å (6 O), Zn at 2.47 Å (4 O)", "initial-state_shift_in_r²SCAN_eV": 0.41, "shift_with_the_hole_eV": {"r²SCAN": 0.45, "LAK": 0.48, "HSE06": 0.46}}], "initial-state_shifts_of_all_its_atoms_in_r²SCAN_eV": {"In": {"atoms": 40, "standard_deviation": 0.24, "least": -0.42, "most": 0.54, "mean_by_neighbours,_where_three_or_more_have_them": {"the 16 with 5 O": -0.01, "the 23 with 6 O": 0.0}}, "Ga": {"atoms": 8, "standard_deviation": 0.31, "least": -0.54, "most": 0.59, "mean_by_neighbours,_where_three_or_more_have_them": {"the 8 with 4 O": 0.0}}, "Zn": {"atoms": 24, "standard_deviation": 0.24, "least": -0.56, "most": 0.56, "mean_by_neighbours,_where_three_or_more_have_them": {"the 17 with 4 O": 0.09, "the 7 with 5 O": -0.21}}, "O": {"atoms": 96, "standard_deviation": 0.33, "least": -0.85, "most": 1.08, "mean_by_neighbours,_where_three_or_more_have_them": {"the 3 with GaZn2": 0.07, "the 6 with In2Ga": -0.08, "the 3 with In2GaZn": 0.55, "the 14 with In2Zn2": 0.04, "the 11 with In3": -0.39, "the 3 with In3Ga": 0.3, "the 24 with In3Zn": -0.01, "the 3 with In3Zn2": 0.14, "the 8 with In4": 0.09, "the 5 with InGaZn": -0.06, "the 3 with InGaZn2": 0.08, "the 3 with InZn3": -0.04}}}, "mean_binding_energy_of_O_1s_less_a_metal_line's,_less_the_same_in_its_crystalline_oxide_eV": {"In 3d, against In₂O₃": {"r²SCAN": 0.01, "LAK": 0.02, "HSE06": -0.03}, "Ga 2p, against β-Ga₂O₃": {"r²SCAN": -0.42, "LAK": -0.39, "HSE06": -0.42}, "Zn 2p, against ZnO": {"r²SCAN": -0.59, "LAK": -0.58, "HSE06": -0.55}}, "mean_seconds_for_one_hole_on_16_vCPUs,_with_the_last_two_starting_from_r²SCAN's_orbitals": {"the start in PBEsol": 281, "r²SCAN": 450, "LAK": 560, "HSE06": 2682}, "run_times": ["r²SCAN ground state, with core levels and field gradients, in VASP (168 atoms): 593 s on 16 vCPUs (Intel Xeon).", "single points with a core hole in r²SCAN, then LAK, then HSE06, in VASP, 14 runs (168 atoms): 3,075 to 5,276 s each on 16 vCPUs (AMD EPYC, Intel Xeon).", "LAK ground state, with core levels and field gradients, in VASP (168 atoms): 1,091 s on 16 vCPUs (AMD EPYC).", "HSE06 ground state, with core levels and field gradients, in VASP (168 atoms): 4,211 s on 16 vCPUs (AMD EPYC)."]}